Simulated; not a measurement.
{"formula": "La2Bi2Ti3O12", "space_group": "I4/mmm", "property": "orbital make-up of the electronic states", "method": {"name": "r²SCAN, with Löwdin's projections of the states", "program": "our DFT code", "known_error": "In our tests on 61 crystals, our DFT code and VASP agreed within 0.05 eV on a centre and 1 point on a share nine times in ten, but another choice of orbitals often changes a share by 10 to 60% of itself, and typically moves a centre by 0.1 eV, or by 0.3 for an early metal's d and 0.7 for a metal's p."}, "notes": ["Our DFT code projects the states on free atoms' orbitals, made orthogonal by Löwdin's method, and our own script averages over energy, so counts and shares are approximate.", "A shell's centre is the mean energy of the middle 80% of its filled states, over all its element's atoms, and its marks are the means around their 10% and 90% points. Its count includes its share of the bonds, so a formally empty shell has one too.", "What a shell has below the lowest energy that is counted, as in the 2s bands of N, O and F, is left out, so its count can be short.", "Energies are from the valence-band top, and states are counted down to −12 eV, or −17 for Bi 6s. A shell may have gaps between its marks, so its centre is a mean and needn't be a level. Weight in a distant band can pull a mark far out, and the centre too.", "The shares of the highest filled and the lowest empty state are means over any states that are degenerate with them. Those within 0.3 eV can differ, since a flatter band nearby can outweigh that state.", "The rest of the states lies in shells that aren't named, such as most elements' outer s, or in no orbital, as between the atoms. Most metals' empty p shells aren't projected on, so their neighbours' counts and shares take in part of that weight.", "The d shell of La is wide enough to take in part of the neighbours' states, so its weight in the filled states can be too high.", "The f shell of La is empty in the free atom, so its count is mixed in from other states, and its weight in the filled states depends much on the projection.", "These states are calculated without spin–orbit coupling, which would split Bi 6p."], "values": {"filled_shells": {"La 5d": {"electrons_per_atom": 1.1, "centre_eV": -2.71, "lower_mark_eV": -4.1, "upper_mark_eV": -0.9}, "La 4f": {"electrons_per_atom": 0.2, "centre_eV": -1.65, "lower_mark_eV": -3.6, "upper_mark_eV": -0.4}, "Bi 6s": {"electrons_per_atom": 1.8, "centre_eV": -8.46, "lower_mark_eV": -10.1, "upper_mark_eV": -1.5}, "Bi 6p": {"electrons_per_atom": 1.3, "centre_eV": -3.53, "lower_mark_eV": -5.1, "upper_mark_eV": -1.5}, "Ti 3d": {"electrons_per_atom": 2.0, "centre_eV": -3.07, "lower_mark_eV": -4.3, "upper_mark_eV": -1.4}, "O 2p": {"electrons_per_atom": 4.9, "centre_eV": -2.21, "lower_mark_eV": -4.2, "upper_mark_eV": -0.6}}, "shares_within_0.3_eV_of_the_valence_band_top_percent": {"O 2p": 94, "La 4f": 1, "La 5d": 1, "Bi 6s": 1, "Ti 3d": 1, "the rest": 2}, "shares_within_0.3_eV_of_the_conduction_band_bottom_percent": {"Ti 3d": 91, "La 5d": 3, "O 2p": 3, "La 4f": 2}, "shares_of_the_highest_filled_state_percent": {"O 2p": 98, "La 4f": 1, "La 5d": 1}, "shares_of_the_lowest_empty_state_percent": {"Ti 3d": 94, "La 5d": 3, "La 4f": 2}}, "structure": {"cell": {"a": 3.824, "c": 32.897}, "sites": [["La", "4e", 0, 0, 0.4342], ["Bi", "4e", 0, 0, 0.2883], ["Ti", "2a", 0, 0, 0], ["Ti", "4e", 0, 0, 0.1293], ["O", "4c", 0, 0.5, 0], ["O", "4d", 0, 0.5, 0.25], ["O", "4e", 0, 0, 0.0588], ["O", "4e", 0, 0, 0.183], ["O", "8g", 0, 0.5, 0.1164]], "relaxed_in": "r²SCAN", "starting_structure": "a calculated one from the Materials Project"}, "ground_state": {"method": "r²SCAN", "program": "our DFT code", "energy_above_hull_meV_per_atom": 2, "magnetic_order": "none"}, "notes_on_the_results": {"notes": ["The remaining notes are on the crystal's structure and ground state.", "Without spin–orbit coupling, a wide gap in r²SCAN of an oxide of Bi is typically within about 10% of the measured edge of absorption."]}, "run_times": {"this_property": ["Our DFT code, r²SCAN single point with density of states (19 atoms, 7×7×7 k-mesh, 15×15×15 k-mesh for the density of states): 53 s on 16 vCPUs (AMD EPYC)."]}}